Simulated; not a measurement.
{"formula": "NaLiZn2H6", "space_group": "C2/c", "property": "effective masses", "method": {"name": "r²SCAN without spin–orbit coupling or phonons, as the bare bands' conductivity masses, averaged over each edge's carriers at 300 K", "program": "The DFT code and BoltzTraP2 26.3.1", "known_error": "In our tests against HSE06 with spin–orbit coupling, r²SCAN's mean masses were 8% off for the electrons of 12 semiconductors and 13% off for the holes of nine, which were mostly too light."}, "notes": ["A carrier's mass is the harmonic mean over directions.", "The distance to the next band is the least at one k-point, among the states within 0.1 eV of the edge.", "Coordinates of k are in the reciprocal axes of the conventional cell.", "The remaining notes are on the crystal's structure and ground state.", "The gap in r²SCAN is typically 20 to 30% too narrow, by our tests."], "values": {"electron_mass_mₑ": 0.43, "electron_masses_by_direction_mₑ": {"at 4° from c": 0.23, "along b": 0.6, "at 4° from the normal to the bc plane": 1.1}, "electron_density_of_states_mass_mₑ": 0.53, "effective_density_of_conduction_states_at_300_K_per_cm3": 9.5e+18, "conduction_bottom_at": "Γ", "distance_to_the_next_conduction_band_eV": 1.42, "hole_mass_mₑ": 1.6, "hole_masses_by_direction_mₑ": {"along b": 1.1, "at 13° from [10−1]": 1.8, "at 22° from [101]": 2.8}, "hole_density_of_states_mass_mₑ": 3.8, "effective_density_of_valence_states_at_300_K_per_cm3": 1.8e+20, "valence_top_at": "near k = (0.71, 0, −0.55)", "distance_to_the_next_valence_band_eV": 0.0}, "structure": {"cell": {"a": 10.044, "b": 9.255, "c": 5.482, "beta": 113.38}, "sites": [["Na", "4e", 0, 0.1049, 0.25], ["Li", "4e", 0, 0.7311, 0.25], ["Zn", "8f", 0.2112, 0.4103, 0.1808], ["H", "8f", 0.1142, 0.1049, 0.6899], ["H", "8f", 0.1148, 0.2667, 0.1191], ["H", "8f", 0.1551, 0.5204, 0.3673]], "relaxed_in": "r²SCAN", "starting_structure": "a calculated one from the Alexandria database"}, "ground_state": {"method": "r²SCAN", "program": "dft", "energy_above_hull_meV_per_atom": 30, "magnetic_order": "none"}, "run_times": {"this_property": ["r²SCAN single point with band energies, 5 runs (20 atoms, 45 k-points): from 7 s (bands at 78 k-points) to 13 s (bands at 320 k-points) on 16 vCPUs (Intel Xeon), summing to 56 s.", "r²SCAN single point with band energies (20 atoms, 45 k-points, bands at 1 k-point): 10 s on 4 vCPUs (Intel Xeon).", "BoltzTraP2, band interpolation and Boltzmann transport (20 atoms, 4 bands, 586 irreducible k-points): 4 s on 4 vCPUs (AMD EPYC).", "Together these used 16 vCPU-minutes."]}}